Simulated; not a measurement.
{"formula": "NiSi3P2", "space_group": "P1", "property": "surface energy and work function", "of": {"face": "(1 1 -1)", "terminations": ["2 P, with SiP at 0.23 Å beneath it as cut", "2 Si, with Si at 0.29 Å beneath it as cut"]}, "method": {"name": "r²SCAN on a slab", "program": "dft", "known_error": "In our r²SCAN tests, work functions were 0.2 eV too low on average and up to 0.7 (37 faces of 16 crystals), and five elements' mean surface energies within 21% of measurement; compounds' are untested."}, "notes": ["The slab has no spin, so any moment that Ni would take up at the face is left out.", "The surface stress is rough: in our test on one face of a metal, it went from 0.8 to 1.9 N/m with the mesh and the thickness.", "The cut breaks 3.0 Ni–P (2.28 to 2.30 Å), 3.0 Ni–Si (2.25 to 2.28 Å), 3.0 Si–P (2.26 to 2.27 Å) and 1.5 Si–Si (2.39 Å) bonds per nm², for the two new faces together.", "The slab's two sides differ, so its energy and stress are their means, and any pair of numbers is in the order of the terminations.", "The slab is bare and stoichiometric. A learned potential (PET-OMat) chose its cut and starting positions, from which r²SCAN relaxed it, with its middle held. A reconstruction may have been missed, and no other thickness was tried."], "values": {"mean_surface_energy_J_per_m2": 1.19, "work_function_eV": [5.55, 5.14], "mean_tensile_surface_stress_averaged_over_directions_N_per_m": 1.3, "outer_atoms_move_out_from_slab_middle_A": [{"P": 0.12}, {"Si": 0.18}]}, "structure": {"cell": {"a": 4.709, "b": 5.372, "c": 7.864, "alpha": 92.11, "beta": 92.93, "gamma": 108.51}, "sites": [["Ni", "1a", 0, 0, 0], ["Ni", "1a", 0.1491, 0.2833, 0.4415], ["Si", "1a", 0.1958, 0.7326, 0.8462], ["Si", "1a", 0.3063, 0.0297, 0.2472], ["Si", "1a", 0.4903, 0.2982, 0.669], ["Si", "1a", 0.7238, 0.6192, 0.1101], ["Si", "1a", 0.8249, 0.2358, 0.1997], ["Si", "1a", 0.8297, 0.8963, 0.5126], ["P", "1a", 0.3292, 0.3876, 0.9261], ["P", "1a", 0.4324, 0.6653, 0.3302], ["P", "1a", 0.6549, 0.9761, 0.7687], ["P", "1a", 0.9509, 0.5442, 0.5979]], "relaxed_in": "r²SCAN", "starting_structure": "a calculated one from the Alexandria database", "slab": {"atoms": 48, "thickness_A": 11.2, "surface_cell": {"a": 8.19, "b": 8.96, "gamma": 114.0}}}, "ground_state": {"method": "r²SCAN", "program": "dft", "energy_above_hull_meV_per_atom": 53, "magnetic_order": "none"}, "notes_on_the_results": {"notes": ["Another cut of this face gives 1.26 J/m², as the mean of its two sides."]}, "run_times": {"this_property": ["The learned potential PET-OMat, first guess at the structure, which DFT may not use (12 atoms): 8 s on 4 vCPUs (AMD EPYC).", "The learned potential PET-OMat, screening and relaxations of candidate slabs, 3 runs (at most 112 atoms): from 1.9 min (1 face) to 9.8 min (18 faces) on 16 vCPUs (AMD EPYC), summing to 15 min.", "r²SCAN relaxation in a fixed cell, 4 runs (cell with vacuum): from 74 s (48 atoms, 21 k-points, 6 steps) to 6.8 min (96 atoms, 15 k-points, 7 steps) on 16 vCPUs (Intel Xeon), summing to 12 min.", "r²SCAN single point, 8 runs: from 72 s (12 atoms, 1,150 k-points) to 5.0 min (24 atoms, 672 k-points) on 16 vCPUs (Intel Xeon), summing to 19 min.", "Together these used 12 vCPU-hours.", "These runs were for 4 cuts of its faces together."]}}